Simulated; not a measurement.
{"formula": "KEu(SeO3)2", "space_group": "C2/c", "property": "magnetic ordering temperature, exchange couplings and magnons", "method": {"name": "r²SCAN+U (U = 5.4 eV on Eu) linear response, with a classical Monte Carlo", "program": "The DFT code and UppASD 6.0.2", "known_error": "Our tests had too few crystals with such spins to give its error."}, "notes": ["These values belong to the calculated collinear order, which may well not be the real one, and another order would have others.", "The spins are turned slightly, with all the electrons free to relax, and the energy is mapped on E = −Σ J e·e over pairs of unit vectors, so a positive J favours parallel spins.", "The response is on a k-mesh of 63 points, with 212 empty bands and a smearing of 0.05 eV.", "The Curie–Weiss temperature is much rougher than an ordering temperature, and can have the wrong sign where couplings compete.", "With the same couplings, quantum spins S would have mean-field and Curie–Weiss temperatures (S + 1)/S times as large as these classical ones.", "The model leaves out the spins' dipolar energy, which matters where they order at a few kelvin.", "With a U the couplings and magnons may still be too strong. Classical spins order too low, which can hide that in the temperature.", "The remaining notes are on the crystal's structure and ground state.", "r²SCAN puts Eu's filled 4f levels too high, which narrows the gap of a compound of divalent Eu or closes it, and its volume can be 5% too small. It also binds trivalent Eu too weakly, by about 0.6 eV for each Eu atom beyond its usual error, in our test against measurement.", "Beside the open 4f shell of trivalent Ce, Eu or Yb, the gap in r²SCAN usually opens at the 4f levels, and was 4 to 8 times too narrow in our tests on five oxides.", "r²SCAN can choose the wrong magnetic order, or give one to a crystal that really has none."], "caution": "Some of these results are doubtful; see the notes after them.", "values": {"curie_temperature_K": null}, "structure": {"cell": {"a": 8.235, "b": 10.809, "c": 7.485, "beta": 102.61}, "sites": [["K", "4e", 0, 0.1617, 0.25], ["Eu", "4e", 0, 0.5683, 0.25], ["Se", "8f", 0.2056, 0.1236, 0.8258], ["O", "8f", 0.0852, 0.3852, 0.0679], ["O", "8f", 0.1874, 0.2664, 0.7316], ["O", "8f", 0.2175, 0.0267, 0.652]], "relaxed_in": "r²SCAN", "starting_structure": "a guess, made by putting other elements into another crystal's structure, and relaxing or resizing it with learned potentials"}, "ground_state": {"method": "r²SCAN", "program": "dft", "energy_above_hull_meV_per_atom": 0, "magnetic_order": "ferromagnetic", "kind_of_order_is_decided_in_this_method": false}, "notes_on_the_results": {"notes": ["None of the figures below is given as a value, since its Eu has the moment of the trivalent ion, whose real orbital moment cancels its spin, so that the real crystal may lack the model's spins on Eu.", "In this calculation it is an insulator. Its spins are Eu 6.00 μB, with what they induce around them.", "The chief couplings in meV, each with the first atom's number of such neighbours: Eu–Eu +0.06 (2 at 4.02 Å), −0.03 (2 at 6.30 Å), +0.02 (4 at 6.79 Å).", "All of one atom's couplings add up to: Eu +0.13 meV. The model fades them out between 7 and 14 Å, and each sum is of the faded ones, though the chief couplings are given whole.", "Cooled in UppASD, the model ends in a spiral with a period of about 17 Å, 0.01 meV per spin below this order. That gain is 8.7% of the cooled state's energy. In that state the Eu–Eu pairs at 6.30 Å that are parallel in this order have a mean cosine of −0.21, and the Eu–Eu pairs at 6.79 Å that are parallel in this order have a mean cosine of +0.31.", "In a classical Monte Carlo (UppASD) the cooled state orders at 0.16 K, against 0.54 K in mean field. That state isn't the collinear order that was calculated. Couplings from small turns may not hold so far from the calculated order, so they suggest only that turning some spins would lower it. The Curie–Weiss temperature is +0.50 K for these classical spins.", "In our tests this response put near neighbours' couplings up to about 4 meV too far in favour of the order that it started from. With couplings as weak as these, that can decide whether the order is stable, and raise its temperature and its magnons' energies and speeds.", "The remaining notes are on the crystal's structure and ground state.", "Its Eu has a moment of about 6 μB, which marks it as trivalent, or nearly so. The real trivalent ion has no moment in its ground state, since its orbital moment, which is left out here, cancels its spin. r²SCAN also puts its one empty majority-spin 4f level at or just above the Fermi level, which closes any real gap or makes it far too narrow.", "The magnetic order is undecided, since the lowest states are too close to rank with confidence."]}, "run_times": {"this_property": ["r²SCAN+U single point (20 atoms, 45 k-points, spin-polarised, light settings): 4 s on 16 vCPUs (AMD EPYC).", "r²SCAN+U single point with exchange couplings (20 atoms, 63 k-points, spin-polarised): 7.1 min on 16 vCPUs (Intel Xeon).", "UppASD, classical Heisenberg Monte Carlo temperature scan with the model's ground state (2 spins and 70 couplings per cell, supercells of some thousands of spins): 37 s on 16 vCPUs (AMD EPYC).", "Together these used 2.1 vCPU-hours."]}}